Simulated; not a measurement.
{"step": "Ti(CH3C(CH2)CH3)F3* → TiF3* + CH3C(CH2)CH3*", "face": "Al₃Ti(110)", "about": "Part of a network of reactions for the thermal atomic layer deposition of Al3Ti on itself. The slab was cut from the crystal at rev-vdW-DF2's lattice (a = 3.833, c = 8.610 Å), and is 8.1 Å thick, with its lowest 57% of atoms held and Al outermost. In rev-vdW-DF2 it had the lowest surface energy of 23 endings of 9 low-index faces that aren't polar, each in its smallest cell, at chemical potentials midway between those of the film's equilibria with its two neighbouring solids. In rev-vdW-DF2's tests of this slab with Cl, CO and an adatom, a finer k-mesh than the energies' moved an energy of adsorption by up to 0.03 eV (1.9%), a wider cell (where the site was the same) by 0.007 eV (0.5%), and more held layers by 0.07 eV (4.5%), where the percentages are of those energies' mean size.", "method": "Plane-wave PAW DFT in our DFT code. rev-vdW-DF2 made the structures and vibrations, from starts that learned potentials proposed, and r²SCAN+rVV10, optB88-vdW and RPBE are single points on those structures. optB88-vdW is close kin to rev-vdW-DF2, so their agreement shows little, and RPBE has no dispersion, so it binds large fragments too weakly. A star marks what is adsorbed. Each fragment is alone in its cell on a clean face, where a film that grows is crowded and rough. Energies are electronic, with no zero-point energy unless they say so. The slab is Al66Ti18, with its lowest 48 atoms held, in a cell of 1.40 nm² by 27.5 Å, with a dipole correction. Its k-mesh is 2×2 shifted for structures and 3×3 shifted for energies, which are extrapolated from a Gaussian smearing of 0.2 eV. Each energy had a search for lower electronic states. rev-vdW-DF2's also tested for a magnet, and the other methods have spin only where it found one. Wavenumbers are with the slab held still, so by the reduced mass the stretch of a bond to one of its atoms is too low, by up to about half where that atom is much the lighter. Reactants and products are each at their lowest found, and apart, from runs that aren't among those timed here. Atoms count as bonded within 1.22 times the sum of their covalent radii plus 0.1 Å, and hollows of different stacking aren't told apart.", "search": "The learned potential PET-MAD began 64 scans, and refined the lowest. Another learned potential climbed from 32 copies of the lowest tops. DFT tried 4 of the lowest paths, and a lower one may exist. Moves between sites and conformers are taken to be faster than the step. One calculator jumped between all these structures, which is the likely cause of any warning on its trajectory's energy.", "known_errors": ["Against 15 barriers of small molecules on Ru, Rh, Ir and NiAl, derived from measurements (three are those of functionals that match molecular beams, one of them RPBE), the mean absolute error was 0.41 eV (46% of the mean size) in rev-vdW-DF2, 0.50 (55%) in r²SCAN+rVV10, 0.35 (39%) in optB88-vdW and 0.16 (18%) in RPBE. On average rev-vdW-DF2 put the 7 from the gas 0.56 eV (77%) too low, the 5 splittings on the surface 0.29 eV (31%) too low and the 3 recombinations 0.28 eV (22%) too high. In rev-vdW-DF2, 29 differences between them of over 0.2 eV (0.87 on average) were 58% off, and 86% had the right sign. So rev-vdW-DF2 missed our pass mark (0.2 eV and 25%, with differences under 50% off and 85% right in sign). RPBE met it. Trends between faces are barely tested. No measured case had a halogen, a precursor or a large ligand, or was on Mo or a silicide.", "In all 26 whole reactions that were checked against tabulated enthalpies (of metal halides, carbonyls and RuO₄), all four methods put the way from the gaseous precursor to the film too far uphill, by a mean 1.6 to 1.9 eV a molecule (47% to 57% of the mean size). Their spread doesn't show this error, and how it's shared among the steps is unknown.", "A random 162 steps were searched again on PET-MAD alone, about three times as hard and from another seed. In rev-vdW-DF2 its top was over 0.1 eV lower (about 14% of a typical barrier) in 24, and that much higher in 11. Only 10 of the lower ones were converged saddles that lead to the products, and those were at most 0.5 eV lower.", "As a test of the program alone, VASP made r²SCAN+rVV10 single points on the same structures for 1099 steps of smaller fragments without spin. Its barriers differed from our DFT code's by a mean 0.004 eV (0.6% of their mean size), and by at most 0.03."], "outcome": "In DFT a rough band between a minimum of the reactants and one of the products showed no saddle above both, so the top is the highest minimum on it.", "top_above_the_reactants_eV": {"rev-vdW-DF2": 0.68, "r²SCAN+rVV10": 0.62, "optB88-vdW": 0.63, "RPBE": 0.11, "range": "0.57 eV, 112% of their mean size (0.06 eV without RPBE)"}, "reaction_energy_eV": {"rev-vdW-DF2": 0.45, "r²SCAN+rVV10": 0.4, "optB88-vdW": 0.45, "RPBE": 0.06, "range": "0.39 eV, 115% of their mean size (0.05 eV without RPBE)", "signs": "agree"}, "rates": {"about": "By transition-state theory, at kT/h over the highest in free energy of the top and the two sides, with no tunnelling, diffusion or count of equivalent paths. Where two fragments meet, a constant is per site, and is to be multiplied by both coverages. The adsorbate's atoms vibrate harmonically on a rigid slab, with imaginary modes and those under 50 cm⁻¹ raised to that, which understates the entropy of what is loosely bound.", "°C": [200, 300, 400], "forward": {"rev-vdW-DF2_zero_point_change_to_the_top_eV": 0.01, "rev-vdW-DF2_prefactor_over_the_top_at_300_°C_per_s": "8.4e+15", "log10_rate_constant_per_s": {"rev-vdW-DF2": [8.4, 9.9, 10.9], "r²SCAN+rVV10": [9.0, 10.3, 11.3], "optB88-vdW": [8.9, 10.3, 11.3], "RPBE": [13.0, 13.1, 13.1], "range": [4.6, 3.2, 2.2], "range_without_RPBE": [0.6, 0.4, 0.4]}}, "backward": {"rev-vdW-DF2_zero_point_change_to_the_top_eV": 0.0, "rev-vdW-DF2_prefactor_over_the_top_at_300_°C_per_s": "4.6e+13", "log10_rate_constant_per_s": {"rev-vdW-DF2": [11.2, 11.7, 12.0], "r²SCAN+rVV10": [11.1, 11.6, 12.0], "optB88-vdW": [11.6, 12.0, 12.4], "RPBE": [11.6, 11.5, 11.4], "range": [0.5, 0.5, 1.0], "range_without_RPBE": [0.5, 0.4, 0.4]}}}, "in_rev-vdW-DF2": {"apart": {"Ti(CH3C(CH2)CH3)F3*": "Ti to 4 Al and 1 Ti; C to 1 Al (×2); F to 1 Al (×3)", "TiF3*": "Ti to 4 Al and 1 Ti; F to 1 Al (×3)", "CH3C(CH2)CH3*": "no bond to the slab"}, "along_the_path": {"before": {"eV_against_the_top_on_the_structures_mesh": -0.64, "parting_Ti1–C5_Å": 2.11, "bonded": "Ti to 4 Al and 1 Ti; C to 1 Al; F to 1 Al (×3)"}, "top": {"eV_against_the_top_on_the_structures_mesh": 0.0, "parting_Ti1–C5_Å": 4.16, "bonded": "Ti to 4 Al and 1 Ti; F to 1 Al (×3)"}, "after": {"eV_against_the_top_on_the_structures_mesh": 0.0, "parting_Ti1–C5_Å": 4.16, "bonded": "Ti to 4 Al and 1 Ti; F to 1 Al (×3)"}}, "at_the_top": {"bonds_to_the_slab_Å": {"Ti1–Ti(s)": [2.58], "Ti1–Al(s)": [2.8, 2.83, 2.85, 2.91], "F14–Al(s)": [1.85], "F15–Al(s)": [1.88], "F16–Al(s)": [1.9]}, "own_bonds_Å": {"C2–C5": 1.34, "C5–C6": 1.5, "C5–C10": 1.5, "Ti1–F14": 2.05, "Ti1–F15": 1.99, "Ti1–F16": 1.97}, "bader_charge_e": -1.44, "bader_charges_e": {"Ti1": 1.17, "C2": -0.07, "C5": -0.01, "C6": 0.03, "C10": 0.02, "F14": -0.86, "F15": -0.86, "F16": -0.85}, "work_function_eV": {"clean": 4.3, "with_it": 4.23}, "d_band_centre_of_the_bonded_atoms_when_clean_eV": 1.23, "moment_of_the_cell_μB": 0.66, "largest_move_of_a_slab_atom_Å": 0.13, "wavenumbers_cm-1": "41 44 50 57 65 86 112 122 146 154 165 194 196 207 275 298 305 377 400 423 427 431 474 678 808 867 930 961 974 1046 1058 1262 1353 1361 1389 1407 1426 1433 1447 1654 2887 2938 2956 2983 3021 3029 3035 3115", "structure_Å": "Ti1 0.00 0.00 1.28; C2 0.54 -4.25 3.20; H3 -0.23 -5.02 3.07; H4 1.50 -4.42 2.70; C5 0.33 -3.17 3.96; C6 -0.97 -2.94 4.67; H7 -1.41 -1.97 4.38; H8 -0.81 -2.89 5.76; H9 -1.70 -3.73 4.46; C10 1.38 -2.11 4.14; H11 1.61 -1.97 5.21; H12 2.30 -2.34 3.60; H13 1.01 -1.12 3.79; F14 -1.29 1.49 1.84; F15 -1.28 -1.42 1.83; F16 1.39 1.31 1.79; Ti(s) 0.03 -0.03 -1.30; Al(s) 1.47 2.10 0.06; Al(s) -1.36 -2.22 0.13; Al(s) -1.40 2.12 0.10; Al(s) 1.42 -2.21 0.02"}}, "doubts": ["Some of these results are doubtful; see the notes after them."], "notes_on_the_results": {"doubts": ["TiF3* has a moment in r²SCAN+rVV10 that differs from rev-vdW-DF2's by over 2 μB, so that energy may include the slab's own magnetism.", "The top has a moment in r²SCAN+rVV10 that differs from rev-vdW-DF2's by over 2 μB, so that energy may include the slab's own magnetism."]}, "run_times": ["a search for a fragment's poses with the learned potential PET-MAD (100 atoms): 1,044 s on 16 vCPUs (AMD EPYC).", "a search for a step's saddles with the learned potential PET-MAD (100 atoms): 2,714 s on 16 vCPUs (Intel Xeon).", "rev-vdW-DF2 search for a saddle and its ends in our DFT code, with the learned potential PET-MAD choosing the steps (100 atoms): 5,320 s on 16 vCPUs (Intel Xeon).", "rev-vdW-DF2 relaxation of a slab in our DFT code (84 atoms): 22 s on 16 vCPUs (AMD EPYC).", "rev-vdW-DF2 single point on a slab in our DFT code, with a search for lower electronic states, 3 runs (84 to 100 atoms): 15 to 220 s each on 16 vCPUs (AMD EPYC).", "r²SCAN+rVV10 single point on a slab in our DFT code, with a search for lower electronic states, 2 runs (84 to 100 atoms): 85 to 2,574 s each on 16 vCPUs (AMD EPYC, Intel Xeon).", "optB88-vdW single point on a slab in our DFT code, with a search for lower electronic states, 2 runs (84 to 100 atoms): 29 to 761 s each on 16 vCPUs (AMD EPYC, Intel Xeon).", "RPBE single point on a slab in our DFT code, with a search for lower electronic states, 2 runs (84 to 100 atoms): 21 to 546 s each on 16 vCPUs (AMD EPYC, Intel Xeon).", "searches for saddles and their ends with a learned potential, and not DFT (100 atoms): 32 s on one shared H100.", "rev-vdW-DF2 force constants of an adsorbate by finite differences in our DFT code, 3 runs (100 atoms): 635 to 966 s each on 16 vCPUs (AMD EPYC)."]}